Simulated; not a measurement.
{"formula": "Rb4MgH6", "space_group": "P4/mnc", "property": "effective masses", "method": {"name": "r²SCAN without spin–orbit coupling or phonons, as the bare bands' conductivity masses, averaged over each edge's carriers at 300 K", "program": "The DFT code and BoltzTraP2 26.3.1", "known_error": "We have no test on bands as narrow as its holes', whose masses depend strongly on the functional, and whose real carriers often hop as small polarons, while in our tests the electrons' masses of 12 semiconductors were 8% off HSE06's."}, "notes": ["A carrier's mass is the harmonic mean over directions.", "The distance to the next band is the least at one k-point, among the states within 0.1 eV of the edge.", "Spin–orbit coupling splits a degenerate valence top, and can make the holes' density-of-states mass lighter.", "The remaining notes are on the crystal's structure and ground state.", "The gap in r²SCAN is typically 20 to 30% too narrow, by our tests."], "values": {"electron_mass_mₑ": 0.53, "electron_masses_by_direction_mₑ": {"in the ab plane": 0.54, "along c": 0.49}, "electron_density_of_states_mass_mₑ": 0.52, "effective_density_of_conduction_states_at_300_K_per_cm3": 9.4e+18, "conduction_bottom_at": "Γ", "distance_to_the_next_conduction_band_eV": 1.67, "hole_mass_mₑ": 6.9, "hole_masses_by_direction_mₑ": {"in the ab plane": 37, "along c": 2.6}, "hole_density_of_states_mass_mₑ": 14, "effective_density_of_valence_states_at_300_K_per_cm3": 1.3e+21, "valence_top_at": "A", "distance_to_the_next_valence_band_eV": 0.0}, "structure": {"cell": {"a": 7.756, "c": 8.21}, "sites": [["Rb", "8g", 0.1703, 0.6703, 0.25], ["Mg", "2a", 0, 0, 0], ["H", "4e", 0, 0, 0.2383], ["H", "8h", 0.0839, 0.2593, 0]], "relaxed_in": "r²SCAN", "starting_structure": "a calculated one from the Alexandria database"}, "ground_state": {"method": "r²SCAN", "program": "dft", "energy_above_hull_meV_per_atom": 53, "magnetic_order": "none"}, "notes_on_the_results": {"notes": ["Two bands meet at the valence top, to within 5 meV."]}, "run_times": {"this_property": ["r²SCAN single point with band energies, 5 runs (22 atoms, 3×3×3 k-mesh): from 8 s (bands at 20 k-points) to 26 s (bands at 320 k-points) on 16 vCPUs (Intel Xeon), summing to 73 s.", "r²SCAN single point with band energies (22 atoms, 3×3×3 k-mesh, bands at 3 k-points): 17 s on 4 vCPUs (Intel Xeon).", "BoltzTraP2, band interpolation and Boltzmann transport (22 atoms, 5 bands, 274 irreducible k-points): 6 s on 4 vCPUs (AMD EPYC).", "Together these used 21 vCPU-minutes."]}}